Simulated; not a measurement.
{"formula": "AgCu2MnSe4", "space_group": "I-42m", "property": "band gap", "method": {"name": "HSE06, without phonons or spin–orbit coupling", "program": "dft", "known_error": "In our tests HSE06 and r²SCAN disagreed on which magnets are half-metals, as on Co₂MnSi and Co₂FeSi, and we have no test of one spin's gap against measurement."}, "notes": ["HSE06 exaggerates a metal's splitting of the spins, and can make a half-metal of one that really has no such gap, or no moments.", "The calculation keeps the crystal's symmetry, so it could miss a gap that needs orbitals or charges to order, or atoms to pair.", "The remaining notes are on the crystal's structure and ground state.", "Without a U, r²SCAN can turn an insulating sulfide or selenide with moments into a metal, as r²SCAN did GaV₄S₈ in our tests, though most such metals had no gap in HSE06 either.", "r²SCAN can give a metal moments that are too large, or that the real one lacks, and can choose the wrong order."], "values": {"band_gap_eV": 0.0, "gap_of_one_spin_eV": 3.25}, "structure": {"cell": {"a": 5.647, "c": 11.184}, "sites": [["Ag", "2a", 0, 0, 0], ["Cu", "4d", 0, 0.5, 0.25], ["Mn", "2b", 0, 0, 0.5], ["Se", "8i", 0.2331, 0.2331, 0.3651]], "relaxed_in": "r²SCAN", "starting_structure": "a calculated one from the Alexandria database"}, "ground_state": {"method": "r²SCAN", "program": "dft", "energy_above_hull_meV_per_atom": 78, "band_gap_eV": 0.0, "magnetic_order": "ferrimagnetic"}, "notes_on_the_results": {"notes": ["It is a half-metal in HSE06: the minority spin has a gap of 3.25 eV, with the Fermi level about 0.2 eV above the gap's lower edge.", "In r²SCAN it isn't a half-metal."]}, "run_times": {"this_property": ["HSE06 single point with band energies, 2 runs (8 atoms, 75 k-points, bands at 13 k-points, spin-polarised): 75 to 85 s each on 16 vCPUs (AMD EPYC).", "PBEsol+U single point, 2 runs (8 atoms, 16 k-points, spin-polarised): 6 s each on 4 vCPUs (AMD EPYC).", "PBEsol+U search for the lowest filling of the orbitals (8 atoms, 16 k-points, spin-polarised, light settings): 7 s on 4 vCPUs (AMD EPYC).", "Together these used 44 vCPU-minutes."]}}